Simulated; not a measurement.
{"material": "amorphous B₂O₃", "nominal_atomic_percent": {"B": 40.0, "O": 60.0}, "how_its_cells_were_made": "The learned potential PET-MAD-S 1.6 cooled 6 melts of about 100 atoms (starting temperature 2800 to 3700 K) at 76 to 100 K/ps, with its pressure corrected to DFT's, to 45% of their starting temperature, and then to 300 K in a few ps. VASP, in r²SCAN+rVV10 without spin, then relaxed each glass's atoms and volume at 0 K. Springs kept the hot anions from pairing. So fast a quench leaves more disorder than a real glass has, and the composition may really crystallise or unmix.", "cell": "Number 4 of 6. One cell's values scatter about the glass's.", "atoms_in_the_cell": {"B": 40, "O": 60}, "structure": {"method": "A learned potential's quench, last relaxed in r²SCAN+rVV10 by our DFT code.", "cubic_cell_side_angstrom": 10.9, "positions_angstrom": {"B": [[0.53, 6.6, 1.42], [3.2, 6.49, 4.73], [9.95, 1.32, 4.72], [8.03, 1.65, 9.0], [8.29, 1.01, 6.72], [7.29, 8.05, 1.01], [7.5, 5.71, 4.0], [3.53, 8.85, 5.45], [1.69, 5.04, 10.01], [10.87, 6.41, 8.95], [9.81, 1.63, 10.71], [0.1, 8.37, 10.5], [10.47, 9.05, 5.72], [9.94, 10.06, 3.53], [0.38, 10.74, 9.79], [5.19, 7.2, 7.89], [2.16, 0.49, 8.19], [7.85, 5.19, 8.18], [5.11, 2.62, 0.5], [4.12, 5.37, 2.73], [7.14, 3.29, 3.5], [3.38, 1.54, 10.03], [8.98, 6.55, 1.95], [1.61, 10.22, 6.15], [0.91, 5.5, 4.97], [2.36, 4.82, 1.31], [8.05, 4.85, 9.94], [4.55, 0.88, 2.43], [6.59, 0.91, 3.45], [0.43, 3.23, 3.91], [6.33, 0.43, 7.94], [7.27, 3.79, 1.02], [10.46, 6.68, 6.51], [4.76, 9.49, 7.42], [0.32, 1.83, 1.77], [2.47, 0.67, 1.3], [5.19, 6.59, 0.86], [3.96, 5.93, 9.56], [8.02, 10.07, 2.2], [7.0, 6.45, 6.26]], "O": [[0.6, 7.75, 0.71], [7.66, 0.3, 2.9], [10.39, 0.44, 3.75], [10.74, 7.71, 9.32], [10.64, 5.98, 7.68], [10.46, 2.59, 4.77], [7.68, 5.43, 6.88], [10.05, 2.02, 1.09], [8.11, 6.06, 2.86], [3.79, 5.47, 4.04], [1.96, 6.34, 5.28], [0.26, 10.13, 6.24], [8.55, 1.88, 10.25], [3.48, 4.41, 1.97], [6.73, 1.22, 8.98], [9.33, 9.71, 2.35], [2.24, 9.29, 5.36], [2.69, 5.54, 9.21], [2.29, 0.29, 6.84], [5.34, 0.35, 3.4], [6.06, 3.61, 0.41], [4.92, 6.06, 8.59], [1.09, 4.35, 4.29], [7.06, 0.38, 6.77], [8.8, 1.6, 7.85], [3.02, 0.6, 0.05], [7.71, 3.99, 8.87], [1.98, 4.19, 0.15], [4.46, 9.61, 6.11], [5.07, 6.19, 2.17], [1.13, 0.8, 1.4], [10.28, 6.14, 2.0], [3.89, 7.65, 4.91], [6.74, 2.13, 4.07], [10.03, 9.04, 4.43], [7.23, 6.67, 4.94], [4.21, 6.19, 10.88], [7.14, 9.34, 1.44], [7.05, 4.44, 4.25], [3.23, 0.54, 2.41], [4.27, 2.53, 10.34], [0.41, 5.44, 9.84], [10.79, 9.71, 10.54], [5.28, 10.51, 8.15], [10.2, 8.01, 6.54], [0.74, 2.75, 2.68], [2.91, 1.49, 8.75], [8.16, 4.61, 0.35], [8.97, 0.91, 5.56], [10.75, 1.08, 9.89], [10.57, 5.94, 5.36], [8.53, 7.45, 1.02], [5.15, 1.78, 1.58], [7.61, 3.32, 2.22], [1.71, 5.95, 1.74], [8.23, 6.05, 9.23], [6.2, 7.4, 0.48], [1.39, 10.51, 8.9], [6.16, 7.27, 6.94], [4.46, 8.32, 8.12]]}}, "density": {"method": "The volume that VASP's r²SCAN+rVV10 gave after the learned potential's quench.", "known_error": "It was 4% from the measured density (root mean square) in 45 oxide glasses and dense films.", "g_per_cm3": 1.79}, "thermal_conductivity": {"method": "Calculated by the harmonic theory of Allen and Feldman, in r²SCAN+rVV10 without spin, by our plane-wave PAW DFT code. That relaxed the cell's atoms again at its volume, to 0.003 eV/Å, and found its force constants by perturbation theory, at 500 eV and Γ. They were interpolated to 4×4×4 wavevectors, with the long-ranged forces of the Born charges. A mode's diffusivity sums its couplings to the others by the heat flux, and we gave that sum's delta function a Gaussian's standard deviation of 2.1 meV, which is four spacings of the lower half of the modes. The modes have Bose–Einstein statistics, and the structure is frozen at every temperature. Anharmonicity, the long free paths of sound waves, any electrons' heat and a film's interfaces are left out.", "known_error": "It usually reads low, and it failed its check on films. For about 55 bulk oxide glasses at room temperature, it gave a median 0.8 of the measured value, and 0.65 to 1.1 for eight in ten. About a quarter of those were measured as diffusivities, which we multiplied by our own heat capacities. For 19 oxide and nitride films the median was 0.8 too, but that range was 0.5 to 1.6, and it predicted the changes between one laboratory's films no better than assuming none. In–Zn and In–Ga–Zn oxides read 0.45 to 0.75, and no oxide of Hf or Zr could be checked. Other temperatures are nearly unchecked, and the cold values can be much lower still, as Si₃N₄'s was at 100 K.", "cautions": ["Some of these results are doubtful; see the notes after them."], "at_300_k_w_per_m_k": 0.578, "along_x_y_and_z_at_300_k_w_per_m_k": [0.56, 0.536, 0.639], "by_temperature_w_per_m_k": {"100 K": 0.254, "150 K": 0.343, "200 K": 0.428, "250 K": 0.506, "300 K": 0.578, "400 K": 0.703, "500 K": 0.801, "600 K": 0.877}, "notes_on_the_results": {"cautions": ["In this cell, some interpolated modes away from Γ are imaginary, and are left out."]}}, "dielectric_response": {"method": "Perturbation theory in r²SCAN+rVV10 by our DFT code, on a shifted 2×2×2 mesh, with the ions' part from the harmonic modes at Γ. One soft mode can dominate that part in a cell.", "known_error": "These weren't themselves checked against measurements. In 356 oxide cells both constants were a median 2% above those of a method in VASP, whose static constant erred by about 25% against measured oxides. That one was 1.6 to 1.8 times too high for five of nine films with much La or Zr, and only 0.4 to 0.6 of the four highest measured constants, those of Nb₂O₅, SrTa₂O₆, LaLuO₃ and a bismuth borate.", "electronic_dielectric_constant": 2.12, "static_dielectric_constant": 3.3, "mean_born_charges_e": {"B": 2.24, "O": -1.49}}, "run_times": ["r²SCAN+rVV10 relaxation, perturbation theory with a field and Allen–Feldman sums in our DFT code (100 atoms): 323 s on 16 vCPUs (AMD EPYC)."]}